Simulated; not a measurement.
{"formula": "Y3Zn9In2", "space_group": "Immm", "property": "optical response and colour of a metal", "method": {"name": "r²SCAN", "program": "dft", "known_error": "In our tests on 21 metals, its reflectance near 633 nm missed the measured one by 4 percentage points in the median, but by 19 to 28 in copper, TiN and AuAl₂, and in an earlier test by 38 in VN."}, "notes": ["The spectrum is that of independent particles, without local fields or spin–orbit coupling. The free electrons' damping isn't calculated, but taken as 0.1 eV. The transitions between bands are smeared by 0.1 eV, and their lifetimes, which would smooth peaks and dips, are left out.", "A reflectance is a flat surface's at normal incidence, and the colour is that of its mirror reflection in daylight. They and ε are means over polarisations. The film is free-standing and has that mean ε, and the sunlight is AM1.5G. The sphere is far smaller than the wavelength, and a value for a range is a mean over photon energy. The dip is the lowest clear local minimum from 390 to 750 nm, and its place is only rough.", "The lowest plasmon is taken as the first energy at which ε₁ rises through zero with an ε₂ under 2, or under 5 if that zero is sharp. The strongest peak of energy loss can lie far higher. Over 8 eV ε₁ often grazes zero, so the plasmon can be many eV wide, and another zero could have counted. Its energy hasn't been tested against measurement."], "values": {"unscreened_plasma_energy_of_free_electrons_eV": 4.13, "least_unscreened_plasma_energy_over_polarisations_eV": 3.26, "polarisation_of_plasmon_and_onset": "along a", "lowest_plasmon_eV": 13.05, "interband_onset_eV": null, "reflectance_percent": {"450 nm": 54, "550 nm": 57, "633 nm": 60, "650 nm": 61}, "permittivity_at_633_nm": {"ε1": -6.2, "ε2": 19}, "dip_in_reflectance": {"wavelength_nm": 410, "reflectance_percent": 50}, "interband_ε2": {"0.5 eV": 81, "0.75 eV": 57, "1 eV": 40, "1.25 eV": 31, "1.5 eV": 27, "2 eV": 19, "3 eV": 13, "5 eV": 7.5}, "plasmonic_quality_−ε1/ε2_at_633_nm": 0.32, "colour_CIELAB": {"L*": 80, "a*": 0, "b*": 3, "C*": 3}, "sunlight_absorbed_by_an_opaque_piece_percent": 37, "daylight_through_a_10_nm_film_percent": 24, "width_of_hyperbolic_range_eV": 0.0, "absorption_of_a_small_sphere_in_water_um2_per_um3": {"400 to 700 nm": 16, "700 to 1350 nm": 4.6}, "mean_interband_ε2_from_800_to_2500_nm": 45}, "structure": {"cell": {"a": 4.268, "b": 9.586, "c": 12.87}, "sites": [["Y", "2a", 0, 0, 0], ["Y", "4i", 0, 0, 0.2985], ["Zn", "2d", 0.5, 0, 0.5], ["Zn", "8l", 0, 0.2718, 0.1513], ["Zn", "8l", 0, 0.3713, 0.3373], ["In", "4h", 0, 0.2003, 0.5]], "relaxed_in": "r²SCAN", "starting_structure": "a calculated one from the Alexandria database"}, "ground_state": {"method": "r²SCAN", "program": "dft", "energy_above_hull_meV_per_atom": 42, "magnetic_order": "none"}, "notes_on_the_results": {"notes": ["The free electrons' plasma energy is 4.13 eV (4.9 along a, 4.1 along b and 3.3 along c). The plasmon is given for light polarised along a, where the crystal conducts best. That polarisation's ε₁ first rises through zero at 2.00 eV, but with an ε₂ of 18 that is too damped to count as a plasmon. The lowest zero that is sharp, or has little loss, is the plasmon at 13.05 eV.", "For light polarised along a, the ε₂ of the transitions between bands is already over 1 at 0.3 eV, the lowest energy that is looked at, so no onset is given. A clear window, in which it stays under 1 just above the plasmon, is looked for only where the plasmon lies under 5 eV.", "At 633 nm, by axis, ε is −0.52 + 18i along a, −9.3 + 18i along b and −8.6 + 23i along c. Depending on the polarisation, it reflects 53% along a, 64% along b and 64% along c, a contrast of 11 points.", "The absorption of a small sphere of it in water has no strong, clear peak between 0.5 and 5 eV, but rises to 69 μm² per μm³ by 5 eV. The sphere's plasmon needs ε₁ near −3.5 and a small ε₂.", "From 0.58 eV to 1.32 eV, ε₁ is negative for one polarisation and positive for another, and that is the widest of several such stretches. But to count as hyperbolic it has to be larger in size than ε₂ in both, and no such range is 0.05 eV wide. Within that stretch it comes nearest at 0.80 eV, where ε is −24 + 50i along a, −49 + 67i along b and 7.1 + 55i along c."]}, "run_times": {"this_property": ["r²SCAN single point with independent-particle optics (14 atoms, 288 k-points, 144-point k-mesh for the optics, 178 bands, k·p interpolation between the k-points): 36 s on 16 vCPUs (AMD EPYC)."]}}